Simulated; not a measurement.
{"formula": "MgAuIn", "space_group": "F-43m", "property": "relaxed structure and formation energy", "method": {"name": "r²SCAN", "program": "our DFT code", "known_error": "On alloys and other crystals with few anions or none in our tests, it missed measured formation enthalpies by 0.05 eV per atom and volumes by 1.5% on average. Its competing phases and elements may have used one too. Put on one zero, their energies agreed within 0.13 meV per atom in nine of ten, but about one magnetic run in fifty ended in another state."}, "notes": ["A learned potential took the relaxation's first steps, and DFT finished it. No distortion of lower symmetry was looked for, except any that an order of spins or orbitals brings, so the crystal may be unstable against one.", "The values with spin–orbit coupling rest on a further run, with no atom moved. All the others leave it out. In our tests on six compounds, our DFT code and VASP differed by 0.01 eV per atom on average in the coupling's effect on the formation energy.", "The hull is built from a list of measured and predicted phases of these elements, in the same method. Most of those were relaxed by a learned potential and then loosely by DFT, which in a few left the potential's cell as it was.", "In our tests the cohesive energies of 22 transition metals missed by 0.4 eV per atom on average, and a compound carries its elements' errors in proportion.", "The states at the Fermi level are averaged over about 0.1 eV.", "The formation energy is relative to hcp Mg, fcc Au and tetragonal In."], "structure": {"cell": {"a": 6.452}, "sites": [["Mg", "4a", 0, 0, 0], ["Au", "4c", 0.25, 0.25, 0.25], ["In", "4b", 0.5, 0.5, 0.5]], "relaxed_in": "r²SCAN", "before_relaxation": {"source": "a calculated one, made by putting other elements into a structure from the Materials Project or the Crystallography Open Database and relaxing it with the learned potential PET-OMat", "space_group": "F-43m", "cell": {"a": 6.529}, "sites": [["Mg", "4a", 0, 0, 0], ["Au", "4c", 0.25, 0.25, 0.25], ["In", "4b", 0.5, 0.5, 0.5]]}}, "values": {"formation_energy_eV_per_atom": -0.464, "energy_above_hull_meV_per_atom": 0, "cohesive_energy_eV_per_atom": 2.97, "band_gap_eV": 0.0, "states_at_fermi_level_per_eV_per_atom": 0.38, "unenhanced_sommerfeld_coefficient_mJ_per_K2_per_mol_of_atoms": 0.89, "density_g_per_cm3": 8.31, "volume_Å3_per_atom": 22.38, "magnetic_order": "none", "formation_energy_with_spin_orbit_eV_per_atom": -0.484, "band_gap_with_spin_orbit_eV": 0.0, "states_at_fermi_level_with_spin_orbit_per_eV_per_atom": 0.38, "dimensions_of_bonding": 3, "is_polar": false, "nearest_neighbours_Å": {"Au–In": 2.79, "Mg–Au": 2.79}, "neighbours": {"Mg": "4 Au at 2.79 Å and 6 In at 3.23 Å", "Au": "4 In at 2.79 Å and 4 Mg at 2.79 Å", "In": "4 Au at 2.79 Å and 6 Mg at 3.23 Å"}, "lowest_mixture_of_other_formulas": [{"formula": "MgAu3In5", "space_group": "C2/c", "share_of_atoms": 0.534, "formation_energy_eV_per_atom": -0.369, "structure_is_by_analogy": true}, {"formula": "Mg5Au3", "space_group": "I4/mcm", "share_of_atoms": 0.365, "formation_energy_eV_per_atom": -0.542, "structure_is_from": "Alexandria"}, {"formula": "Mg5Au2In4", "space_group": "Pbam", "share_of_atoms": 0.101, "formation_energy_eV_per_atom": -0.316, "structure_is_by_analogy": true}], "energy_above_that_mixture_meV_per_atom": -37}, "notes_on_the_results": {"notes": ["Another structure of this formula, one built by analogy with a form of MgAuGa, in space group P-62m, lies 48 meV per atom above the crystal.", "The relaxed crystal is itself among the listed phases, one from Alexandria.", "No lower state came from starting with parallel spins."]}, "run_times": {"relaxation_and_ground_state": ["The learned potential PET-MAD, first guess at the structure, which DFT may not use (3 atoms): 12 s on 4 vCPUs (AMD EPYC).", "Our DFT code, r²SCAN single point, 4 runs (3 atoms): from 3 s (8×8×8 k-mesh, light settings) to 9 s (8×8×8 k-mesh, spin-polarised, light settings) on 4 vCPUs (AMD EPYC), summing to 25 s.", "Our DFT code, r²SCAN relaxation, 2 runs (3 atoms, 4 steps): 7 s (8×8×8 k-mesh) and 11 s (15×15×15 k-mesh) on 4 vCPUs (AMD EPYC).", "Our DFT code, r²SCAN single point with band energies (3 atoms, 9×9×9 k-mesh, bands at 132 k-points): 9 s on 4 vCPUs (AMD EPYC).", "Our DFT code, r²SCAN single point with density of states (3 atoms, 13×13×13 k-mesh): 8 s on 4 vCPUs (AMD EPYC).", "Our DFT code, r²SCAN+SOC single point with density of states (3 atoms, 13×13×13 k-mesh): 9 s on 16 vCPUs (AMD EPYC).", "Together these used 7.2 vCPU-minutes."]}}